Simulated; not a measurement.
{"formula": "Zr5Bi3N", "space_group": "P6_3/mcm", "property": "orbital make-up of the electronic states", "method": {"name": "r²SCAN, with Löwdin's projections of the states", "program": "our DFT code", "known_error": "In our tests on 61 crystals, our DFT code and VASP agreed within 0.05 eV on a centre and 1 point on a share nine times in ten, but another choice of orbitals often changes a share by 10 to 60% of itself, and typically moves a centre by 0.1 eV, or by 0.3 for an early metal's d and 0.7 for a metal's p."}, "notes": ["Our DFT code projects the states on free atoms' orbitals, made orthogonal by Löwdin's method, and our own script averages over energy, so counts and shares are approximate.", "A shell's centre is the mean energy of the middle 80% of its filled states, over all its element's atoms, and its marks are the means around their 10% and 90% points. Its count includes its share of the bonds, so a formally empty shell has one too.", "What a shell has below the lowest energy that is counted, as in the 2s bands of N, O and F, is left out, so its count can be short.", "Energies are from the Fermi level, and states are counted down to −12 eV, or −17 for Bi 6s. A shell may have gaps between its marks, so its centre is a mean and needn't be a level. Weight in a distant band can pull a mark far out, and the centre too.", "Densities of states are of both spins, and are converged to about 5%, except beside narrow peaks and in dips. Those at the Fermi level are averaged over about 0.1 eV, so beside a steep edge they take in its tail.", "The rest of the states lies in shells that aren't named, such as most elements' outer s, or in no orbital, as between the atoms. Most metals' empty p shells aren't projected on, so their neighbours' counts and shares take in part of that weight.", "These states are calculated without spin–orbit coupling, which would split Bi 6p."], "structure": {"cell": {"a": 8.569, "c": 5.931}, "sites": [["Zr", "4d", "1/3", "2/3", 0], ["Zr", "6g", 0.2119, 0, 0.25], ["Bi", "6g", 0.597, 0, 0.25], ["N", "2b", 0, 0, 0]], "relaxed_in": "r²SCAN", "starting_structure": "a calculated one from the Alexandria database"}, "values": {"filled_shells": {"Zr 4d": {"electrons_per_atom": 3.1, "centre_eV": -2.31, "lower_mark_eV": -5.3, "upper_mark_eV": -0.3}, "Bi 6s": {"electrons_per_atom": 1.6, "centre_eV": -12.09, "lower_mark_eV": -12.9, "upper_mark_eV": -9.7}, "Bi 6p": {"electrons_per_atom": 3.5, "centre_eV": -3.85, "lower_mark_eV": -5.6, "upper_mark_eV": -2.1}, "N 2p": {"electrons_per_atom": 4.1, "centre_eV": -4.88, "lower_mark_eV": -6.0, "upper_mark_eV": -3.2}}, "states_at_the_fermi_level_per_eV_per_atom": 0.68, "mean_states_per_eV_per_atom_in_ranges_from_the_fermi_level": {"−1.5 to 0 eV": 0.53, "−0.3 to 0 eV": 0.63, "0 to 0.3 eV": 0.43, "0 to 1.5 eV": 0.66}, "shares_at_the_fermi_level_percent": {"Zr 4d": 83, "Bi 6p": 6, "N 2p": 2, "Bi 6s": 2, "the rest": 7}, "states_at_the_fermi_level_per_eV_per_atom_of_its_element": {"Zr 4d": 1.02, "Bi 6s": 0.034, "Bi 6p": 0.13, "N 2p": 0.12}}, "ground_state": {"method": "r²SCAN", "program": "our DFT code", "energy_above_hull_meV_per_atom": 65, "magnetic_order": "none"}, "notes_on_the_results": {"notes": ["Within 1.5 eV of the Fermi level the density of states, per eV and atom and averaged over about 0.1 eV, is highest (1.01) at +1.45 eV. Within 1.5 eV of the Fermi level it is lowest (0.31) at −1.45 eV."]}, "run_times": {"this_property": ["Our DFT code, r²SCAN single point with density of states (18 atoms, 150 k-points, 891-point k-mesh for the density of states): 71 s on 16 vCPUs (Intel Xeon)."]}}